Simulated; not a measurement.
{"formula": "Ca2Ir12Si7", "space_group": "P-6", "property": "relaxed structure and formation energy", "method": {"name": "r²SCAN", "program": "our DFT code", "known_error": "On alloys and other crystals with few anions or none in our tests, it missed measured formation enthalpies by 0.05 eV per atom and volumes by 1.5% on average. Its competing phases and elements may have used any of our builds. Put on one zero, their energies agreed within 0.13 meV per atom in nine of ten, but about one magnetic run in fifty ended in another state."}, "notes": ["A learned potential took the relaxation's first steps, and DFT finished it. No distortion of lower symmetry was looked for, except any that an order of spins or orbitals brings, so the crystal may be unstable against one.", "The values with spin–orbit coupling rest on a further run, with no atom moved. All the others leave it out. In our tests on six compounds, our DFT code and VASP differed by 0.01 eV per atom on average in the coupling's effect on the formation energy.", "The hull is built from a list of measured and predicted phases of these elements, in the same method. Most of those were relaxed by a learned potential and then loosely by DFT, which in a few left the potential's cell as it was.", "In our tests the cohesive energies of 22 transition metals missed by 0.4 eV per atom on average, and a compound carries its elements' errors in proportion.", "The states at the Fermi level are averaged over about 0.1 eV.", "A label such as Ca1 counts that element's sites, in the structure's order.", "The formation energy is relative to fcc Ca, fcc Ir and diamond Si.", "Our list of phases has no other structure of this formula, so none was compared."], "structure": {"cell": {"a": 9.624, "c": 3.9}, "sites": [["Ca", "1a", 0, 0, 0], ["Ca", "1d", "1/3", "2/3", 0.5], ["Ir", "3j", 0.1019, 0.395, 0], ["Ir", "3j", 0.3936, 0.2175, 0], ["Ir", "3k", 0.054, 0.7733, 0.5], ["Ir", "3k", 0.5378, 0.1078, 0.5], ["Si", "1e", "2/3", "1/3", 0], ["Si", "3j", 0.0788, 0.6276, 0], ["Si", "3k", 0.263, 0.0445, 0.5]], "relaxed_in": "r²SCAN", "before_relaxation": {"source": "a calculated one from the Alexandria database", "space_group": "P-6", "cell": {"a": 9.702, "c": 3.923}, "sites": [["Ca", "1a", 0, 0, 0], ["Ca", "1d", "1/3", "2/3", 0.5], ["Ir", "3j", 0.1025, 0.3952, 0], ["Ir", "3j", 0.3933, 0.2174, 0], ["Ir", "3k", 0.0541, 0.7734, 0.5], ["Ir", "3k", 0.5374, 0.107, 0.5], ["Si", "1e", "2/3", "1/3", 0], ["Si", "3j", 0.0784, 0.6267, 0], ["Si", "3k", 0.2626, 0.0448, 0.5]]}}, "values": {"formation_energy_eV_per_atom": -0.789, "energy_above_hull_meV_per_atom": 0, "cohesive_energy_eV_per_atom": 6.61, "band_gap_eV": 0.0, "states_at_fermi_level_per_eV_per_atom": 0.28, "unenhanced_sommerfeld_coefficient_mJ_per_K2_per_mol_of_atoms": 0.66, "density_g_per_cm3": 13.71, "volume_Å3_per_atom": 14.9, "magnetic_order": "none", "formation_energy_with_spin_orbit_eV_per_atom": -0.765, "band_gap_with_spin_orbit_eV": 0.0, "states_at_fermi_level_with_spin_orbit_per_eV_per_atom": 0.3, "dimensions_of_bonding": 3, "is_polar": false, "nearest_neighbours_Å": {"Ir–Si": 2.28, "Ca–Si": 3.0}, "neighbours": {"Ca1": "6 Si at 3.05 Å and 12 Ir (6 at 3.16, 3 at 3.29 and 3 at 3.42 Å)", "Ca2": "6 Si at 3.00 Å and 9 Ir (6 at 3.13 and 3 at 3.32 Å)", "Ir1 and Ir3": "4 Si at 2.36 to 2.51 Å, 5 Ir at 2.72 to 2.94 Å and 3 Ca at 3.13 to 3.42 Å", "Ir2": "4 Si (1 at 2.28, 1 at 2.36 and 2 at 2.46 Å), 7 Ir at 2.72 to 2.88 Å and 1 Ca at 3.29 Å", "Ir4": "5 Si (1 at 2.40, 2 at 2.69 and 2 at 2.71 Å) and 7 Ir at 2.86 to 2.94 Å", "Si1": "9 Ir (3 at 2.28 and 6 at 2.71 Å)", "Si2": "7 Ir at 2.36 to 2.69 Å and 2 Ca at 3.00 Å", "Si3": "7 Ir at 2.37 to 2.51 Å and 2 Ca at 3.05 Å"}, "shortest_distances_of_other_pairs_Å": {"Si–Si": 3.54, "Ca–Ca": 3.9}, "lowest_mixture_of_other_formulas": [{"formula": "Ca5Ir19Si12", "space_group": "P-62m", "share_of_atoms": 0.686, "formation_energy_eV_per_atom": -0.89, "structure_is_by_analogy": true}, {"formula": "Ir3Si2", "space_group": "P-3m1", "share_of_atoms": 0.262, "formation_energy_eV_per_atom": -0.68, "structure_is_by_analogy": true}, {"formula": "Ir", "share_of_atoms": 0.052}], "energy_above_that_mixture_meV_per_atom": 0}, "notes_on_the_results": {"notes": ["The relaxed crystal is itself among the listed phases, one from Alexandria.", "No lower state came from starting with parallel or opposed spins."]}, "run_times": {"relaxation_and_ground_state": ["The learned potential PET-MAD, first guess at the structure, which DFT may not use (21 atoms): 14 s on 4 vCPUs (AMD EPYC).", "Our DFT code, r²SCAN single point, 3 runs (21 atoms): from 19 s (144 k-points, light settings) to 39 s (54 k-points, spin-polarised) on 4 vCPUs (AMD EPYC), summing to 80 s.", "Our DFT code, r²SCAN single point, 9 runs: from 12 s (21 atoms, 325 k-points) to 74 s (42 atoms, 72 k-points, spin-polarised, light settings) on 16 vCPUs, summing to 5.5 min.", "Our DFT code, r²SCAN relaxation (21 atoms, 160 k-points, 6 steps): 24 s on 16 vCPUs (AMD EPYC).", "Our DFT code, r²SCAN single point with band energies (21 atoms, 160 k-points, bands at 113 k-points): 22 s on 16 vCPUs (AMD EPYC).", "Our DFT code, r²SCAN single point with density of states (21 atoms, 72 k-points, 576-point k-mesh for the density of states): 24 s on 16 vCPUs (AMD EPYC).", "Our DFT code, r²SCAN+SOC single point with density of states (21 atoms, 72 k-points, 576-point k-mesh for the density of states): 85 s on 16 vCPUs (AMD EPYC).", "Together these used 2.3 vCPU-hours."]}}